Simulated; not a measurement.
{"formula": "Sr5CaO6", "space_group": "C2/m", "property": "infrared spectrum", "method": {"name": "r²SCAN, from the harmonic vibrations at Γ and the Born charges", "program": "dft", "known_error": "In our tests of r²SCAN on 200 measured infrared and Raman lines of 41 crystals, half of the frequencies were within 1.6% and nine in ten within 7%, soft ones worst, but no intensity was compared with a measurement."}, "notes": ["By symmetry, the optical modes are 7Ag + 8Bg, seen in Raman spectra alone; and 7Au + 11Bu, seen in infrared spectra alone.", "The lines are at their harmonic, transverse frequencies. Stability away from Γ wasn't calculated. Intensities are areas, averaged over directions and for a mole of the formula as it's written. A relative one has the largest as 100, and is null where symmetry forbids the line. Brackets give the direction of the field that is absorbed. Only the main shares of the kinetic energy are given. A line with no motion named may still stretch bonds.", "The remaining notes are on the crystal's structure and ground state.", "The gap in r²SCAN is typically 20 to 30% too narrow, by our tests."], "caution": "Some of these results are doubtful; see the notes after them.", "values": {"infrared_active_lines": 18, "strongest_line_cm-1": 213, "its_intensity_km_per_mol": 1936, "total_intensity_km_per_mol": 7698, "highest_polar_longitudinal_frequency_cm-1": 488, "lines": [{"frequency_cm-1": 113, "symmetry": "Bu (⊥ b)", "relative_intensity": 0, "raman_active": false, "kinetic_energy": "Sr 94%"}, {"frequency_cm-1": 113, "symmetry": "Au (∥ b)", "relative_intensity": 0, "raman_active": false, "kinetic_energy": "Sr 94%"}, {"frequency_cm-1": 121, "symmetry": "Bg", "relative_intensity": null, "raman_active": true, "kinetic_energy": "Sr 100%"}, {"frequency_cm-1": 127, "symmetry": "Bu (⊥ b)", "relative_intensity": 0, "raman_active": false, "kinetic_energy": "Sr 92%"}, {"frequency_cm-1": 133, "symmetry": "Bg", "relative_intensity": null, "raman_active": true, "kinetic_energy": "Sr 100%"}, {"frequency_cm-1": 143, "symmetry": "Bu (⊥ b)", "relative_intensity": 1, "raman_active": false, "kinetic_energy": "Sr 71%, Ca 28%"}, {"frequency_cm-1": 156, "symmetry": "Ag", "relative_intensity": null, "raman_active": true, "kinetic_energy": "Sr 100%"}, {"frequency_cm-1": 168, "symmetry": "Au (∥ b)", "relative_intensity": 4, "raman_active": false, "kinetic_energy": "Sr 84%"}, {"frequency_cm-1": 174, "symmetry": "Bg", "relative_intensity": null, "raman_active": true, "kinetic_energy": "Sr 100%"}, {"frequency_cm-1": 181, "symmetry": "Bu (⊥ b)", "relative_intensity": 18, "raman_active": false, "kinetic_energy": "Sr 56%, Ca 30%", "motion": "stretches Ca–O and Sr–O"}, {"frequency_cm-1": 186, "symmetry": "Ag", "relative_intensity": null, "raman_active": true, "kinetic_energy": "Sr 99%"}, {"frequency_cm-1": 194, "symmetry": "Bg", "relative_intensity": null, "raman_active": true, "kinetic_energy": "Sr 98%"}, {"frequency_cm-1": 199, "symmetry": "Bu (⊥ b)", "relative_intensity": 87, "raman_active": false, "kinetic_energy": "O 73%, Ca 17%"}, {"frequency_cm-1": 207, "symmetry": "Au (∥ b)", "relative_intensity": 99, "raman_active": false, "kinetic_energy": "O 76%"}, {"frequency_cm-1": 213, "symmetry": "Bu (⊥ b)", "relative_intensity": 100, "raman_active": false, "kinetic_energy": "O 74%, Sr 26%", "motion": "stretches Sr–O"}, {"frequency_cm-1": 217, "symmetry": "Au (∥ b)", "relative_intensity": 11, "raman_active": false, "kinetic_energy": "Ca 55%, Sr 31%"}, {"frequency_cm-1": 224, "symmetry": "Bu (⊥ b)", "relative_intensity": 16, "raman_active": false, "kinetic_energy": "Ca 45%, Sr 37%, O 18%"}, {"frequency_cm-1": 231, "symmetry": "Bg", "relative_intensity": null, "raman_active": true, "kinetic_energy": "O 98%"}, {"frequency_cm-1": 246, "symmetry": "Ag", "relative_intensity": null, "raman_active": true, "kinetic_energy": "O 99%"}, {"frequency_cm-1": 253, "symmetry": "Bu (⊥ b)", "relative_intensity": 3, "raman_active": false, "kinetic_energy": "Sr 56%, Ca 31%"}, {"frequency_cm-1": 293, "symmetry": "Bg", "relative_intensity": null, "raman_active": true, "kinetic_energy": "O 100%", "motion": "stretches Sr–O"}, {"frequency_cm-1": 296, "symmetry": "Bu (⊥ b)", "relative_intensity": 3, "raman_active": false, "kinetic_energy": "O 98%", "motion": "stretches Sr–O"}, {"frequency_cm-1": 297, "symmetry": "Ag", "relative_intensity": null, "raman_active": true, "kinetic_energy": "O 100%", "motion": "stretches Sr–O"}, {"frequency_cm-1": 298, "symmetry": "Bg", "relative_intensity": null, "raman_active": true, "kinetic_energy": "O 100%", "motion": "stretches Sr–O"}, {"frequency_cm-1": 298, "symmetry": "Au (∥ b)", "relative_intensity": 14, "raman_active": false, "kinetic_energy": "O 93%", "motion": "stretches Sr–O"}, {"frequency_cm-1": 308, "symmetry": "Bu (⊥ b)", "relative_intensity": 18, "raman_active": false, "kinetic_energy": "O 86%", "motion": "stretches Sr–O"}, {"frequency_cm-1": 310, "symmetry": "Bg", "relative_intensity": null, "raman_active": true, "kinetic_energy": "O 100%", "motion": "stretches Sr–O"}, {"frequency_cm-1": 311, "symmetry": "Bu (⊥ b)", "relative_intensity": 16, "raman_active": false, "kinetic_energy": "O 87%", "motion": "stretches Sr–O"}, {"frequency_cm-1": 358, "symmetry": "Ag", "relative_intensity": null, "raman_active": true, "kinetic_energy": "O 100%"}, {"frequency_cm-1": 373, "symmetry": "Au (∥ b)", "relative_intensity": 0, "raman_active": false, "kinetic_energy": "O 100%", "motion": "stretches Sr–O"}, {"frequency_cm-1": 374, "symmetry": "Ag", "relative_intensity": null, "raman_active": true, "kinetic_energy": "O 100%", "motion": "stretches Sr–O"}, {"frequency_cm-1": 375, "symmetry": "Au (∥ b)", "relative_intensity": 3, "raman_active": false, "kinetic_energy": "O 98%", "motion": "stretches Sr–O"}, {"frequency_cm-1": 443, "symmetry": "Ag", "relative_intensity": null, "raman_active": true, "kinetic_energy": "O 100%", "motion": "stretches Sr–O"}]}, "structure": {"cell": {"a": 6.251, "b": 10.829, "c": 6.247, "beta": 109.48}, "sites": [["Sr", "2a", 0, 0, 0], ["Sr", "4g", 0, 0.3349, 0], ["Sr", "4h", 0, 0.1669, 0.5], ["Ca", "2d", 0, 0.5, 0.5], ["O", "4i", 0.2581, 0, 0.744], ["O", "8j", 0.2436, 0.3383, 0.7456]], "relaxed_in": "r²SCAN", "starting_structure": "a calculated one from the Alexandria database"}, "ground_state": {"method": "r²SCAN", "program": "dft", "energy_above_hull_meV_per_atom": 17, "magnetic_order": "none"}, "notes_on_the_results": {"notes": ["The second strongest line, at 207 cm⁻¹, is 99% as strong as the strongest, so a small error could make them change places.", "The Born charges, as means over directions and each element's atoms, are 2.42 for Sr, 2.31 for Ca and −2.40 for O."]}, "run_times": {"this_property": ["r²SCAN DFPT Γ-point phonons, permittivity and Born charges with their ground state (12 atoms, 60 k-points, 60-point k-mesh for the density and further k-points of its own for the field's response): 27 s on 16 vCPUs (AMD EPYC)."]}}